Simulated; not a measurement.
{"formula": "K3Cu(CN)4", "space_group": "R3c", "property": "band gap", "method": {"name": "HSE06, without phonons or spin–orbit coupling, but for the values that name the coupling", "program": "dft"}, "notes": ["Coordinates of k are in the reciprocal axes of the conventional cell."], "structure": {"cell": {"a": 9.64, "c": 17.042}, "sites": [["K", "18b", 0.044, 0.4275, 0], ["Cu", "6a", 0, 0, 0.0567], ["C", "6a", 0, 0, 0.1712], ["C", "18b", 0.0171, 0.1971, 0.5198], ["N", "6a", 0, 0, 0.2399], ["N", "18b", 0.0107, 0.3803, 0.1684]], "relaxed_in": "r²SCAN", "starting_structure": "a calculated one from the Materials Project"}, "values": {"band_gap_eV": 5.6, "gap_type": "indirect, but nearly direct", "valence_top_at": "zone-boundary point k = (0, 0.5, 1)", "conduction_bottom_at": "Γ", "least_direct_gap_eV": 5.62, "least_direct_gap_at": "Γ", "band_gap_with_spin_orbit_eV": 5.56}, "ground_state": {"method": "r²SCAN", "program": "dft", "energy_above_hull_meV_per_atom": 44, "band_gap_eV": 4.4, "magnetic_order": "none"}, "notes_on_the_results": {"notes": ["The gap with spin–orbit coupling is HSE06's, less the 0.04 eV that the coupling takes from the gap in r²SCAN on this structure."], "on_the_method": {"known_error": "In our tests on crystals other than halides to which it gave 4 to 6 eV, HSE06 missed 14 measured band gaps by 0.4 eV on average, nearly always too narrow, and 28 edges of absorption by as much, either way."}}, "run_times": {"this_property": ["HSE06 single point with band energies (24 atoms, 3×3×3 k-mesh, bands at 4 k-points): 66 s on 16 vCPUs (AMD EPYC).", "r²SCAN+SOC single point with band energies (24 atoms, 3×3×3 k-mesh, with a search for the band edges over many further k-points): 65 s on 16 vCPUs (AMD EPYC).", "Together these used 35 vCPU-minutes.", "Of these, the runs added for a study of the band edges with spin–orbit coupling (methods run: r²SCAN+SOC) used 17 vCPU-minutes.", "A calculation may also rest on runs that weren't added for it."]}}